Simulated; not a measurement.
{"formula": "La4Rh3", "space_group": "I-43d", "property": "orbital make-up of the electronic states", "method": {"name": "r²SCAN, with Löwdin's projections of the states", "program": "our DFT code", "known_error": "In our tests on 61 crystals, our DFT code and VASP agreed within 0.05 eV on a centre and 1 point on a share nine times in ten, but another choice of orbitals often changes a share by 10 to 60% of itself, and typically moves a centre by 0.1 eV, or by 0.3 for an early metal's d and 0.7 for a metal's p."}, "notes": ["Our DFT code projects the states on free atoms' orbitals, made orthogonal by Löwdin's method, and our own script averages over energy, so counts and shares are approximate.", "A shell's centre is the mean energy of the middle 80% of its filled states, over all its element's atoms, and its marks are the means around their 10% and 90% points. Its count includes its share of the bonds, so a formally empty shell has one too.", "Energies are from the Fermi level, and states are counted down to −12 eV, or −17 for La 5d. A shell may have gaps between its marks, so its centre is a mean and needn't be a level. Weight in a distant band can pull a mark far out, and the centre too.", "Densities of states are of both spins, and are converged to about 5%, except beside narrow peaks and in dips. Those at the Fermi level are averaged over about 0.1 eV, so beside a steep edge they take in its tail.", "The rest of the states lies in shells that aren't named, such as most elements' outer s, or in no orbital, as between the atoms. Most metals' empty p shells aren't projected on, so their neighbours' counts and shares take in part of that weight.", "The d shell of La is wide enough to take in part of the neighbours' states, so its weight in the filled states and at the Fermi level can be too high.", "The f shell of La is empty in the free atom, so its count is mixed in from other states, and its weight in the filled states and at the Fermi level depends much on the projection."], "structure": {"cell": {"a": 8.989}, "sites": [["La", "16c", 0.0535, 0.0535, 0.0535], ["Rh", "12a", 0.375, 0, 0.25]], "relaxed_in": "r²SCAN", "starting_structure": "a measured one from the Crystallography Open Database"}, "values": {"filled_shells": {"La 5d": {"electrons_per_atom": 2.1, "centre_eV": -2.09, "lower_mark_eV": -3.2, "upper_mark_eV": -0.3}, "La 4f": {"electrons_per_atom": 0.2, "centre_eV": -1.94, "lower_mark_eV": -2.9, "upper_mark_eV": -0.5}, "Rh 4d": {"electrons_per_atom": 8.4, "centre_eV": -2.32, "lower_mark_eV": -3.1, "upper_mark_eV": -1.7}}, "states_at_the_fermi_level_per_eV_per_atom": 0.73, "mean_states_per_eV_per_atom_in_ranges_from_the_fermi_level": {"−1.5 to 0 eV": 0.54, "−0.3 to 0 eV": 0.52, "0 to 0.3 eV": 0.46, "0 to 1.5 eV": 0.93}, "shares_at_the_fermi_level_percent": {"La 5d": 62, "Rh 4d": 12, "La 4f": 6, "the rest": 21}, "states_at_the_fermi_level_per_eV_per_atom_of_its_element": {"La 5d": 0.79, "La 4f": 0.076, "Rh 4d": 0.2}}, "ground_state": {"method": "r²SCAN", "program": "our DFT code", "energy_above_hull_meV_per_atom": 0, "magnetic_order": "none"}, "notes_on_the_results": {"notes": ["Within 1.5 eV of the Fermi level the density of states, per eV and atom and averaged over about 0.1 eV, is highest (1.62) at +1.45 eV. Within 1.5 eV of the Fermi level it is lowest (0.085) at −0.90 eV."]}, "run_times": {"this_property": ["Our DFT code, r²SCAN single point with density of states (14 atoms, 6×6×6 k-mesh, 11×11×11 k-mesh for the density of states): 42 s on 16 vCPUs (AMD EPYC)."]}}